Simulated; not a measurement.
{"formula": "BaTiO3", "space_group": "R3m", "property": "Pockels effect", "method": {"name": "r²SCAN perturbation theory for χ⁽²⁾, the Raman tensors, the Born charges and the vibrations at Γ, in a clamped cell at 0 K and at low optical frequency", "program": "The DFT code, with our own scripts for combining those by Veithen, Gonze and Ghosez's formula", "known_error": "In our tests on ten bulk crystals with gaps over 1.5 eV in r²SCAN, a main entry was typically 16% from the measured one and 0.6 to 1.3 times it, but three or four times off against films of AlN and GaN, and other entries were rougher."}, "notes": ["r is in Voigt's notation, with x along a and z along c. Symmetry gives the entries that aren't listed, and all change sign in the inverted crystal.", "Each largest value is over all polarisations of the light and directions of the field. The field's sense, which isn't given, is the one that makes r positive, and its parts' signs follow that.", "A field E changes the refractive index n by −n³rE/2.", "The remaining notes are on the crystal's structure and ground state.", "The gap in r²SCAN is typically 20 to 30% too narrow, by our tests."], "values": {"largest_r_pm_per_V": 26.9, "largest_n3r_pm_per_V": 311, "largest_n3r_over_the_permittivity_along_the_field_pm_per_V": 11.3, "of_the_largest_r": {"light_polarised": "at θ = 36° from z and φ = 30° from x", "field": "at θ = 42° from z and φ = 30° from x", "electrons_part_pm_per_V": 2.67, "ions_part_pm_per_V": 24.3, "clamped_permittivity_along_the_field": 34.0, "vibrations_that_give_most": [{"frequency_cm-1": 303, "part_pm_per_V": 10.7, "kinetic_energy": "54% on Ti and 46% on O"}, {"frequency_cm-1": 243, "part_pm_per_V": 10.3, "kinetic_energy": "61% on Ti and 38% on O"}]}, "of_the_largest_n3r_over_the_permittivity": {"light_polarised": "along c", "field": "along c", "refractive_index": 2.219, "r_pm_per_V": 24.7, "electrons_part_pm_per_V": 3.46, "ions_part_pm_per_V": 21.2, "clamped_permittivity_along_the_field": 23.8, "vibrations_that_give_most": [{"frequency_cm-1": 303, "part_pm_per_V": 17.7, "kinetic_energy": "54% on Ti and 46% on O"}, {"frequency_cm-1": 541, "part_pm_per_V": 2.54, "kinetic_energy": "100% on O"}]}, "r_pm_per_V": {"r33": -24.7, "r51": -18.1, "r13": -10.8, "r22": 2.94}, "electrons_parts_pm_per_V": {"r33": -3.46, "r51": -1.17, "r13": -1.07, "r22": -0.16}, "ions_parts_pm_per_V": {"r33": -21.2, "r51": -16.9, "r13": -9.74, "r22": 3.1}, "refractive_indices_for_light_polarised": {"across c": 2.328, "along c": 2.219}}, "measured": ["Measured on BaTiO3 (P4mm): refractive index 2.4164 (at 632.8 nm, in the basal plane, 298 K).", "Measured on BaTiO3 (P4mm): refractive index 2.42 (at 514 nm, along c).", "Measured on BaTiO3 (P4mm): refractive index 2.4 (single crystal, at 633 nm, in the basal plane).", "Measured on BaTiO3 (phase not stated): refractive index 2.4 (single crystal, at 550 nm, along c, tetragonal 4mm)."], "structure": {"cell": {"a": 5.68, "c": 6.994}, "sites": [["Ba", "3a", 0, 0, 0], ["Ti", "3a", 0, 0, 0.4866], ["O", "9b", 0.1635, 0.8365, 0.3496]], "relaxed_in": "r²SCAN", "starting_structure": "a measured one from the Crystallography Open Database"}, "ground_state": {"method": "r²SCAN", "program": "dft", "energy_above_hull_meV_per_atom": 0, "magnetic_order": "none"}, "notes_on_the_results": {"notes": ["The electrons' response keeps r²SCAN's own gap, which is about 2.9 eV on its k-mesh, though a mesh can miss the band edges. The cell is clamped, as above its acoustic resonances, so the part that a piezoelectric strain adds is left out.", "The product n³r is largest for about the same light and field as r."]}, "run_times": {"this_property": ["r²SCAN DFPT Raman tensors and χ⁽²⁾ with their ground state (5 atoms, 4×4×4 k-mesh, 8×8×8 k-mesh for the field's response in a reduced basis): 60 s on 16 vCPUs (AMD EPYC).", "r²SCAN DFPT Γ-point phonons, permittivity and Born charges with their ground state (5 atoms, 128 k-points, 128-point k-mesh for the field's response in a reduced basis): 1.9 min on 4 vCPUs (AMD EPYC).", "Together these used 24 vCPU-minutes."]}}